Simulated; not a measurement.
{"formula": "Y2MnCrO6", "space_group": "P2_1/c", "property": "refractive index and optical absorption", "method": {"name": "r²SCAN+U by independent particles, moved to HSE06's gap, without excitons, local fields, phonons or spin–orbit coupling", "program": "dft", "known_error": "We have no test on magnets, and in our tests on 54 other crystals with direct gaps over 1.2 eV, it missed the refractive index measured below the gap by 3% on average."}, "notes": ["The onsets share the error of HSE06's gap. In our tests on 44 magnetic insulators of 3d metals, HSE06 missed the measured gap, mostly an edge of absorption, by 0.7 eV on average, and was usually too wide.", "The remaining notes are on the crystal's structure and ground state.", "In our tests on oxides, the gap in r²SCAN with a U missed measured ones by 0.5 eV on average, and was about as often too wide as too narrow.", "r²SCAN+U can choose the wrong magnetic order, or give one to a crystal that really has none."], "caution": "Some of these results are doubtful; see the notes after them.", "structure": {"cell": {"a": 5.291, "b": 5.679, "c": 9.047, "beta": 125.21}, "sites": [["Y", "4e", 0.2696, 0.074, 0.7506], ["Mn", "2a", 0, 0, 0], ["Cr", "2d", 0.5, 0, 0.5], ["O", "4e", 0.1359, 0.0372, 0.2445], ["O", "4e", 0.2535, 0.6838, 0.0568], ["O", "4e", 0.3649, 0.1953, 0.0524]], "relaxed_in": "r²SCAN+U (U = 1.7 eV on Mn and 1 eV on Cr)", "starting_structure": "a calculated one from the Materials Project"}, "values": {"refractive_index_at_long_wavelengths": 2.15, "electronic_permittivity": 4.62, "refractive_index_at_589_nm": 2.23, "refractive_index_at_589_nm_by_polarisation": {"nearly perpendicular to the bc plane": 2.19, "along b": 2.24, "at 4° from c": 2.26}, "birefringence_at_long_wavelengths": 0.06, "birefringence_at_589_nm": 0.066, "abbe_number": null, "onset_of_direct_absorption_at_1_per_μm_eV": 2.76, "onset_above_band_gap_eV": 0.23, "onset_of_direct_absorption_at_10_per_μm_eV": 3.51, "direct_absorption_at_589_nm_per_μm": 0, "efficiency_of_an_ideal_solar_cell_0.5_μm_thick_by_direct_absorption_percent": 6.4}, "ground_state": {"method": "r²SCAN+U", "program": "dft", "energy_above_hull_meV_per_atom": 26, "magnetic_order": "antiferromagnetic"}, "notes_on_the_results": {"notes": ["Every transition is moved up by 1.45 eV, which makes the least direct gap 2.76 eV, as in HSE06. The band gap in HSE06 is 2.53 eV, and without phonons nothing is absorbed between the two.", "The transition across r²SCAN+U's least direct gap is forbidden or nearly so: its Kane energy 2|p|²/m is under 0.01 eV. No transition at that point up to 3.0 eV higher has a mean Kane energy of 1 eV.", "Some polarisation reaches 1 per μm at 2.76 eV, and at 2.87 eV all of them do, a spread of 0.12 eV.", "Up to 10 eV, the mean ε₂, smoothed, has peaks of 0.56 at 2.9 eV, 1.8 at 3.6 eV, 2.3 at 5.1 eV and 4.9 at 7.4 eV.", "The mean index rises by 0.0863 from 656 to 486 nm, for an Abbe number of 14.2, which doesn't count, since the crystal absorbs at or near those wavelengths.", "Sunlight (AM1.5G) offers 5.9 mA/cm² above the band gap of 2.53 eV, of which a film 500 nm thick on a mirror, with no reflection at its front, absorbs 3.2. With only the radiative loss of a perfect absorber with that gap, a film's efficiency would be 6.4%. That is as uncertain as the absorption near the edge.", "The shift exceeds the gap that it corrects, so the strength of the absorption near the edge is uncertain. Where that absorption is strong, the index is uncertain too, even at long wavelengths. In a magnet one shift for all transitions is crude, and those within an ion's own shell, which colour many such crystals, are missing. Its magnetic order, with its orbitals, has less symmetry than the given structure, and so adds to any difference between polarisations. Domains, or warmth, would average that part out.", "The remaining notes are on the crystal's structure and ground state.", "Another structure of this formula, one from the Materials Project in space group P2_1/c too but with its atoms arranged differently, lies 16 meV per atom below the crystal."]}, "run_times": {"this_property": ["HSE06 single point with band energies (40 atoms, 16 k-points, bands at 2 k-points, spin-polarised): 9.9 min on 16 vCPUs (AMD EPYC).", "r²SCAN+U single point with independent-particle optics, 2 runs (40 atoms, 96 k-points, spin-polarised): 91 s (1 k-point for the optics, 129 empty bands) and 74 min (184 empty bands) on 16 vCPUs.", "Together these used 23 vCPU-hours."]}}